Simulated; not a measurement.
{"material": "amorphous SiO₂/largely crystalline HfO₂ with an oxide layer of 50% Ag and 50% Tl", "family": "dipole layers between amorphous silica and largely crystalline hafnia", "design": {"dopant": "Ag", "codopant": "Tl", "share": 50}, "added_cations_1e14_per_cm2": {"Ag": 3.63, "Tl": 3.63}, "method": "Learned potentials made this structure. NEP89 quenched the two films, and PET-MAD relaxed them, and then, with every mass set to 25 u, melted the middle of the stack at 5000 K, held it at 3200 K for 4.5 ps, cooled it to 1400 K in 9 ps and then to 100 K, and relaxed it. r²SCAN at 500 eV (PAW, Γ point, dipole correction) then relaxed it for up to 12 steps, towards 0.12 eV/Å. Atoms tagged 0 stayed where the potentials put them, and those tagged 2 moved as one body. The undoped stacks' and crystalline oxides' values were calculated beforehand in the DFT code, with the same PAW files. A threshold shift is the vacuum step of a blank, which is the same stack with a layer of HfO₂, less this stack's.", "check_against_measurements": "This method missed its check: for six elements, differences between mean shifts were 0.32 V off, where 0.25 was allowed and predicting no change gives 0.44. That supports a large change's direction, and not its size. The other quantities are unchecked. No measured shift was compared for Ag. No measured shift was compared for Tl.", "limits": "There is no silicon channel, gate metal or fixed charge, and the layer was put at the interface by hand. The potentials have no explicit long-range electrostatics. PET-MAD's energies favour large dipoles more than r²SCAN's do, so it probably exaggerates differences between layers. The slab's free faces can set its gap. The melt's height is fixed by an assumed volume for each oxide, which the added thickness mostly repeats.", "note": "This is one small glass. Its step scatters from glass to glass by 0.6 to 1.2 V, depending on the layer, so only the mean of many is a prediction. A state's shares are as the DFT code divides it among the atoms, and another division would give other shares.", "zero_of_the_shifts": "The blank only adds HfO₂ to HfO₂, which should shift nothing, yet its vacuum step lies 0.26 ± 0.05 V from that of the stack with no layer, for an unknown cause. So the zero of these shifts is unsure by about that much, and those from the blank were mostly more negative than the measured ones.", "threshold_shift_of_all_cells_V": {"mean": -0.949, "standard_error": 0.081, "cells": 123, "mean_from_the_stack_with_no_layer": -0.672}, "r2SCAN": {"vacuum_step_hafnia_less_silica_eV": -1.176, "slab_gap_eV": 2.194, "highest_filled_state_shares": {"Si": 0.03, "O": 0.88, "Hf": 0.0, "Tl": 0.09, "Ag": 0.01}, "lowest_empty_state_shares": {"Si": 0.03, "O": 0.32, "Hf": 0.01, "Tl": 0.35, "Ag": 0.29}, "threshold_shift_V": -0.607, "largest_force_left_eV_per_angstrom": 0.076, "dopants": {"Ag": {"effective_coordination_number": 3.4, "oxygen_bond_angstrom": 2.337, "share_of_its_oxygens_on_Si": 0.75, "share_of_its_oxygens_on_Hf": 0.5}, "Tl": {"effective_coordination_number": 2.79, "oxygen_bond_angstrom": 2.591, "share_of_its_oxygens_on_Si": 0.75, "share_of_its_oxygens_on_Hf": 0.42}}, "Si_O_Si_bridges": 43, "oxygens_on_one_Si": 11, "O_O_bonds": 0}, "structure_from_the_learned_potentials": {"cell_angstrom": [10.5, 10.5, 29.0], "elements": "Si Si Si O O Si O Si O O O O O Si O Si O Si O O O Si O O Si O O O O O Si Si Si O Si Si O Si O O O O Si O Si O O O O O Si Si O O O Si Si O O O Si O O Si O O O O O O O O O O Hf O Hf Hf Hf O O Hf O O O O O O Hf Hf O Hf Hf O O Hf Hf O O Hf Hf Hf O O O Hf O Hf O Hf Hf O O O O O Hf O O Hf O O O O O O O O O O Hf O O O O O Hf O O Hf O O O Hf O O Tl O Ag O Tl Tl Ag Ag Tl Ag", "tags": "011111111000010101011101111100100011001111100111110000000001000010010111211122221121122112212122121221212111221211121122111121211211222121222221111111111111", "positions_angstrom": [[6.223, 4.49, 6.597], [6.215, 4.414, 9.726], [8.438, 2.51, 10.443], [3.854, 4.311, 13.451], [9.062, 7.188, 13.47], [1.976, 5.846, 10.234], [1.118, 4.849, 9.326], [9.466, 0.642, 16.272], [0.974, 7.117, 10.798], [4.187, 0.811, 5.946], [7.568, 8.087, 6.048], [6.368, 3.982, 8.125], [7.666, 4.291, 5.849], [5.151, 8.05, 12.306], [9.73, 7.758, 7.529], [4.233, 3.733, 14.924], [4.166, 2.169, 8.141], [7.687, 0.447, 12.267], [9.373, 4.705, 7.784], [7.025, 10.492, 10.827], [4.304, 0.617, 19.994], [3.43, 10.4, 11.581], [4.89, 8.663, 6.402], [0.487, 0.808, 15.75], [8.142, 8.108, 12.542], [7.095, 5.762, 9.79], [8.047, 7.768, 10.948], [8.71, 1.684, 11.825], [3.679, 10.112, 8.24], [10.27, 10.38, 7.257], [7.499, 0.174, 9.285], [9.988, 9.17, 8.271], [6.169, 7.696, 6.857], [6.127, 0.39, 8.422], [6.796, 7.32, 9.968], [4.463, 5.253, 12.138], [9.416, 6.224, 5.5], [9.2, 7.764, 5.995], [9.692, 3.482, 10.177], [2.7, 5.191, 11.495], [4.079, 6.898, 12.676], [8.454, 1.595, 15.485], [1.875, 8.198, 9.881], [8.571, 9.499, 8.948], [10.389, 3.931, 8.796], [5.471, 7.828, 10.742], [8.388, 1.524, 9.164], [7.031, 3.265, 10.565], [2.78, 6.964, 9.288], [8.762, 9.687, 12.634], [9.216, 4.729, 6.153], [3.746, 9.859, 6.62], [6.428, 7.874, 8.481], [5.076, 3.48, 5.992], [2.205, 9.547, 6.08], [0.645, 10.102, 5.924], [0.906, 2.618, 6.254], [0.977, 9.071, 8.891], [0.717, 1.18, 5.452], [4.8, 4.641, 10.487], [3.995, 2.358, 6.52], [5.842, 6.102, 6.559], [2.51, 2.918, 6.128], [4.596, 0.791, 8.903], [4.257, 0.796, 10.485], [0.59, 2.769, 7.874], [10.373, 3.712, 5.578], [2.598, 9.229, 10.836], [10.183, 8.895, 5.229], [6.585, 8.184, 13.11], [2.413, 0.75, 12.48], [6.025, 5.373, 12.566], [9.778, 4.707, 21.949], [4.227, 4.702, 16.231], [7.94, 4.981, 18.143], [5.677, 2.984, 14.947], [1.03, 0.572, 22.242], [6.278, 8.48, 23.339], [2.774, 3.234, 23.341], [6.278, 9.954, 21.95], [6.329, 6.334, 17.996], [9.925, 2.005, 19.646], [6.278, 1.982, 21.756], [0.979, 4.042, 16.334], [3.52, 8.602, 18.411], [4.526, 1.937, 23.714], [1.028, 1.942, 23.714], [6.069, 9.247, 18.888], [4.539, 10.27, 17.964], [9.778, 3.236, 23.342], [2.78, 9.957, 21.956], [9.89, 7.336, 19.67], [6.275, 3.233, 23.341], [0.929, 5.875, 20.079], [1.028, 7.19, 23.715], [9.781, 8.485, 23.343], [1.717, 2.201, 16.511], [2.778, 1.984, 21.756], [8.117, 4.292, 16.324], [4.528, 0.57, 22.241], [4.526, 5.819, 22.235], [7.802, 10.273, 18.446], [6.281, 7.231, 21.752], [4.59, 6.344, 19.963], [8.024, 1.938, 23.713], [2.862, 1.922, 19.663], [9.751, 6.262, 17.849], [0.786, 4.821, 18.128], [8.029, 7.188, 23.708], [1.027, 5.824, 22.239], [6.428, 7.439, 19.662], [1.024, 4.384, 23.768], [1.044, 0.928, 20.166], [1.214, 2.846, 18.564], [6.333, 3.715, 18.097], [4.527, 4.379, 23.762], [6.971, 2.628, 16.357], [2.588, 5.884, 18.114], [9.784, 1.987, 21.758], [2.779, 8.483, 23.341], [3.097, 2.55, 15.14], [3.784, 3.613, 19.305], [8.78, 9.676, 16.57], [8.273, 0.813, 20.072], [8.026, 4.38, 23.764], [7.992, 6.068, 20.074], [9.78, 9.957, 21.955], [8.325, 8.505, 19.32], [9.438, 3.869, 19.007], [6.277, 4.704, 21.949], [2.611, 7.331, 19.572], [9.438, 1.159, 17.855], [4.53, 7.186, 23.708], [2.777, 7.234, 21.754], [9.789, 7.236, 21.755], [4.692, 9.676, 16.092], [8.027, 5.819, 22.237], [0.949, 8.44, 19.47], [2.775, 4.707, 21.953], [8.028, 0.569, 22.242], [4.53, 9.627, 23.766], [8.027, 9.629, 23.767], [1.03, 9.633, 23.771], [4.614, 4.959, 18.206], [6.678, 0.706, 13.413], [3.029, 1.178, 17.698], [7.986, 4.508, 13.297], [6.416, 0.953, 17.506], [0.39, 10.479, 12.665], [4.439, 9.514, 12.524], [1.508, 3.19, 12.796], [1.13, 7.515, 13.268], [4.529, 0.694, 14.375], [6.791, 9.62, 15.174], [3.503, 7.637, 15.816], [9.1, 7.222, 15.727]]}, "structure_after_r2SCAN": {"cell_angstrom": [10.5, 10.5, 29.0], "elements": "Si Si Si O O Si O Si O O O O O Si O Si O Si O O O Si O O Si O O O O O Si Si Si O Si Si O Si O O O O Si O Si O O O O O Si Si O O O Si Si O O O Si O O Si O O O O O O O O O O Hf O Hf Hf Hf O O Hf O O O O O O Hf Hf O Hf Hf O O Hf Hf O O Hf Hf Hf O O O Hf O Hf O Hf Hf O O O O O Hf O O Hf O O O O O O O O O O Hf O O O O O Hf O O Hf O O O Hf O O Tl O Ag O Tl Tl Ag Ag Tl Ag", "tags": "011111111000010101011101111100100011001111100111110000000001000010010111211122221121122112212122121221212111221211121122111121211211222121222221111111111111", "positions_angstrom": [[6.223, 4.49, 6.597], [6.254, 4.428, 9.706], [8.454, 2.511, 10.439], [4.016, 4.293, 13.285], [9.083, 7.206, 13.411], [1.975, 5.873, 10.186], [1.119, 4.868, 9.29], [9.749, 0.687, 16.044], [0.976, 7.12, 10.776], [4.187, 0.811, 5.946], [7.568, 8.087, 6.048], [6.368, 3.982, 8.125], [7.666, 4.291, 5.849], [5.179, 8.029, 12.29], [9.73, 7.758, 7.529], [4.49, 3.832, 14.764], [4.166, 2.169, 8.141], [7.715, 0.463, 12.263], [9.373, 4.705, 7.784], [7.038, 10.511, 10.831], [4.617, 0.705, 19.779], [3.452, 10.397, 11.592], [4.89, 8.663, 6.402], [0.776, 0.834, 15.524], [8.154, 8.14, 12.508], [7.142, 5.77, 9.743], [8.062, 7.778, 10.924], [8.738, 1.69, 11.815], [3.679, 10.112, 8.24], [10.27, 10.38, 7.257], [7.5, 0.18, 9.284], [9.988, 9.17, 8.271], [6.169, 7.696, 6.857], [6.127, 0.39, 8.422], [6.809, 7.317, 9.96], [4.486, 5.323, 12.024], [9.416, 6.224, 5.5], [9.2, 7.764, 5.995], [9.711, 3.482, 10.181], [2.737, 5.216, 11.421], [4.037, 6.93, 12.644], [8.732, 1.566, 15.188], [1.882, 8.218, 9.885], [8.571, 9.499, 8.948], [10.389, 3.931, 8.796], [5.481, 7.836, 10.717], [8.387, 1.533, 9.157], [7.056, 3.286, 10.565], [2.791, 6.999, 9.268], [8.788, 9.701, 12.61], [9.216, 4.729, 6.153], [3.746, 9.859, 6.62], [6.428, 7.874, 8.481], [5.076, 3.48, 5.992], [2.205, 9.547, 6.08], [0.645, 10.102, 5.924], [0.906, 2.618, 6.254], [0.977, 9.071, 8.891], [0.717, 1.18, 5.452], [4.828, 4.654, 10.429], [3.995, 2.358, 6.52], [5.842, 6.102, 6.559], [2.51, 2.918, 6.128], [4.596, 0.791, 8.903], [4.263, 0.792, 10.481], [0.59, 2.769, 7.874], [10.373, 3.712, 5.578], [2.561, 9.256, 10.862], [10.183, 8.895, 5.229], [6.612, 8.224, 13.091], [2.48, 0.779, 12.51], [6.057, 5.607, 12.393], [10.071, 4.807, 21.716], [4.469, 4.89, 15.988], [8.217, 4.984, 17.943], [5.977, 3.178, 14.765], [1.322, 0.672, 22.009], [6.571, 8.58, 23.106], [3.067, 3.334, 23.108], [6.571, 10.054, 21.716], [6.646, 6.386, 17.764], [10.212, 2.071, 19.42], [6.571, 2.082, 21.523], [1.275, 4.101, 16.115], [3.838, 8.668, 18.268], [4.819, 2.037, 23.481], [1.321, 2.042, 23.481], [6.373, 9.31, 18.662], [4.831, 10.324, 17.762], [10.071, 3.336, 23.108], [3.072, 10.057, 21.722], [10.168, 7.393, 19.434], [6.568, 3.332, 23.108], [1.209, 5.944, 19.859], [1.321, 7.29, 23.482], [10.074, 8.585, 23.11], [1.965, 2.239, 16.344], [3.071, 2.084, 21.522], [8.527, 4.214, 16.18], [4.821, 0.67, 22.008], [4.819, 5.919, 22.001], [8.094, 10.328, 18.229], [6.574, 7.33, 21.519], [4.884, 6.386, 19.735], [8.317, 2.037, 23.479], [3.159, 1.981, 19.434], [10.017, 6.304, 17.622], [1.068, 4.884, 17.899], [8.322, 7.287, 23.475], [1.32, 5.924, 22.005], [6.721, 7.498, 19.424], [1.317, 4.484, 23.534], [1.332, 1.007, 19.935], [1.498, 2.919, 18.343], [6.589, 3.768, 17.812], [4.82, 4.478, 23.529], [7.282, 2.644, 16.104], [2.86, 5.953, 17.895], [10.077, 2.086, 21.524], [3.072, 8.583, 23.108], [3.415, 2.618, 15.072], [4.062, 3.669, 19.015], [9.099, 9.721, 16.406], [8.571, 0.887, 19.836], [8.319, 4.48, 23.53], [8.28, 6.133, 19.848], [10.073, 10.057, 21.721], [8.613, 8.578, 19.122], [9.736, 3.945, 18.849], [6.57, 4.804, 21.716], [2.887, 7.39, 19.356], [9.698, 1.294, 17.589], [4.822, 7.285, 23.474], [3.07, 7.334, 21.521], [10.082, 7.336, 21.522], [4.918, 9.669, 15.91], [8.32, 5.919, 22.003], [1.224, 8.484, 19.181], [3.068, 4.806, 21.719], [8.321, 0.669, 22.008], [4.823, 9.727, 23.533], [8.32, 9.729, 23.534], [1.323, 9.732, 23.538], [4.897, 5.046, 17.968], [6.729, 0.735, 13.428], [3.279, 1.19, 17.503], [8.004, 4.641, 13.105], [6.701, 1.002, 17.267], [0.436, 10.557, 12.789], [4.473, 9.502, 12.498], [1.61, 3.224, 12.759], [1.158, 7.502, 13.247], [4.617, 0.757, 14.267], [7.044, 9.57, 15.149], [3.561, 7.764, 15.634], [9.332, 7.207, 15.603]]}, "run_times": ["melt and quench of 2 cells with the learned potential PET-MAD, 64 runs (156 atoms): 1,989 to 6,281 s each on 4 vCPUs (AMD EPYC, Intel Xeon).", "r²SCAN relaxation, 124 runs (156 atoms): 122 to 889 s each on 16 vCPUs (AMD EPYC, Intel Xeon).", "HSE06 single point, 4 runs (156 atoms): 450 to 810 s each on 16 vCPUs (AMD EPYC, Intel Xeon)."]}